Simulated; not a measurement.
{"formula": "Ba2CaBi2CuF14", "space_group": "C2/c", "property": "Bader charges", "method": {"name": "r²SCAN+U (U = 3 eV on Cu), with Bader's analysis of the density", "program": "our DFT code", "known_error": "In our tests on over 100 crystals, our DFT code's and VASP's mean charges of an element differed by 0.01 e in the median, and by about 0.3 e at most, in perchlorates, where our DFT code's match a calculation with all the electrons."}, "notes": ["A Bader charge is not an oxidation state: in a salt it's usually smaller, and in an alloy it also counts how the atoms share the space.", "Our own script averages the atoms' charges, and gives any maximum of the density on a bond between two like atoms of a non-metal or metalloid to those atoms.", "The values leave out spin–orbit coupling.", "The remaining notes are on the crystal's structure and ground state.", "In our tests on five chlorides and bromides, the gap in r²SCAN with a U was up to 1.5 eV too narrow. We have tested no fluoride, whose gap may be several eV too narrow.", "r²SCAN+U can choose the wrong magnetic order, or give one to a crystal that really has none.", "Where Cu is beyond divalent, the gap and the moments can be false: r²SCAN with a U gave both to LaCuO₃, whose films are paramagnetic metals (Wang et al., arXiv:2504.07369, 2025)."], "caution": "The crystal's structure or ground state is in some doubt; see the notes after the results.", "structure": {"cell": {"a": 13.954, "b": 5.419, "c": 16.543, "beta": 91.68}, "sites": [["Ba", "8f", 0.1884, 0.419, 0.3831], ["Ca", "4e", 0, 0.9679, 0.25], ["Bi", "8f", 0.0984, 0.4786, 0.1209], ["Cu", "4a", 0, 0, 0], ["F", "8f", 0.0204, 0.1213, 0.3877], ["F", "8f", 0.0362, 0.3587, 0.8275], ["F", "8f", 0.0705, 0.2933, 0.9844], ["F", "8f", 0.1172, 0.2647, 0.2378], ["F", "8f", 0.1424, 0.2152, 0.5302], ["F", "8f", 0.1507, 0.2163, 0.6962], ["F", "8f", 0.2461, 0.1017, 0.8886]], "relaxed_in": "r²SCAN+U (U = 3 eV on Cu)", "starting_structure": "a calculated one from the Materials Project"}, "values": {"mean_charges_e": {"Ba": 1.76, "Ca": 1.7, "Bi": 2.23, "Cu": 1.43, "F": -0.79}, "mean_basin_volumes_Å3": {"Ba": 24.7, "Ca": 11.4, "Bi": 16.5, "Cu": 9.4, "F": 14.9}}, "ground_state": {"method": "r²SCAN+U", "program": "our DFT code", "energy_above_hull_meV_per_atom": 54, "magnetic_order": "ferromagnetic", "kind_of_order_is_decided_in_this_method": false}, "notes_on_the_results": {"notes": ["The remaining notes are on the crystal's structure and ground state.", "The crystal's relaxation moved far from the starting structure.", "The magnetic order is undecided, since the lowest states are too close to rank with confidence."]}, "run_times": {"this_property": ["Our DFT code, r²SCAN+U single point with Bader charges (40 atoms, 80 k-points, spin-polarised): 2.7 min on 16 vCPUs (Intel Xeon)."]}}